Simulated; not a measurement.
{"formula": "C24H24N10O2Pd", "space_group": "P-1", "property": "orbital make-up of the electronic states", "method": {"name": "r²SCAN+rVV10, with Löwdin's projections of the states", "program": "our DFT code", "known_error": "In our tests on 61 crystals, our DFT code and VASP agreed within 0.05 eV on a centre and 1 point on a share nine times in ten, but another choice of orbitals often changes a share by 10 to 60% of itself, and typically moves a centre by 0.1 eV, or by 0.3 for an early metal's d and 0.7 for a metal's p."}, "notes": ["Our DFT code projects the states on free atoms' orbitals, made orthogonal by Löwdin's method, and our own script averages over energy, so counts and shares are approximate.", "A shell's centre is the mean energy of the middle 80% of its filled states, over all its element's atoms, and its marks are the means around their 10% and 90% points. Its count includes its share of the bonds, so a formally empty shell has one too.", "Energies are from the valence-band top, and states are counted down to −12 eV. A shell may have gaps between its marks, so its centre is a mean and needn't be a level. Weight in a distant band can pull a mark far out, and the centre too.", "The shares of the highest filled and the lowest empty state are means over any states that are degenerate with them. Those within 0.3 eV can differ, since a flatter band nearby can outweigh that state.", "The rest of the states lies in shells that aren't named, such as most elements' outer s, or in no orbital, as between the atoms. Most metals' empty p shells aren't projected on, so their neighbours' counts and shares take in part of that weight."], "caution": "Some of these results are doubtful; see the notes after them.", "values": {"filled_shells": {"Pd 4d": {"electrons_per_atom": 8.6, "centre_eV": -2.2, "lower_mark_eV": -5.9, "upper_mark_eV": -0.6}, "C 2p": {"electrons_per_atom": 2.6, "centre_eV": -5.77, "lower_mark_eV": -10.1, "upper_mark_eV": -2.1}, "O 2p": {"electrons_per_atom": 5.0, "centre_eV": -4.65, "lower_mark_eV": -8.2, "upper_mark_eV": -2.3}, "N 2p": {"electrons_per_atom": 3.6, "centre_eV": -4.46, "lower_mark_eV": -9.1, "upper_mark_eV": -1.4}, "H 1s": {"electrons_per_atom": 0.6, "centre_eV": -6.97, "lower_mark_eV": -10.3, "upper_mark_eV": -3.9}}, "shares_within_0.3_eV_of_the_valence_band_top_percent": {"N 2p": 59, "Pd 4d": 37, "C 2p": 2, "the rest": 2}, "shares_within_0.3_eV_of_the_conduction_band_bottom_percent": {"C 2p": 71, "N 2p": 23, "Pd 4d": 2, "the rest": 4}, "shares_of_the_highest_filled_state_percent": {"N 2p": 58, "Pd 4d": 38, "C 2p": 2, "the rest": 2}, "shares_of_the_lowest_empty_state_percent": {"C 2p": 73, "N 2p": 22, "the rest": 4}}, "structure": {"cell": {"a": 7.714, "b": 8.441, "c": 9.618, "alpha": 74.18, "beta": 70.87, "gamma": 87.4}, "sites": [["Pd", "1a", 0, 0, 0], ["C", "2i", 0.1734, 0.7389, 0.4507], ["C", "2i", 0.1925, 0.9791, 0.2237], ["C", "2i", 0.2117, 0.9062, 0.377], ["C", "2i", 0.2321, 0.5761, 0.1007], ["C", "2i", 0.2455, 0.4493, 0.223], ["C", "2i", 0.245, 0.7629, 0.6575], ["C", "2i", 0.2729, 0.0029, 0.4498], ["C", "2i", 0.2855, 0.9308, 0.5938], ["C", "2i", 0.3323, 0.1752, 0.9883], ["C", "2i", 0.3688, 0.7007, 0.0321], ["C", "2i", 0.486, 0.3032, 0.9109], ["C", "2i", 0.4884, 0.4336, 0.7845], ["O", "2i", 0.2246, 0.3331, 0.6004], ["N", "2i", 0.0563, 0.9248, 0.1939], ["N", "2i", 0.1926, 0.6674, 0.5867], ["N", "2i", 0.2229, 0.1518, 0.9152], ["N", "2i", 0.3218, 0.0968, 0.1323], ["N", "2i", 0.382, 0.4447, 0.2808], ["H", "2i", 0.0301, 0.1636, 0.7186], ["H", "2i", 0.1153, 0.5777, 0.0611], ["H", "2i", 0.1287, 0.6582, 0.3972], ["H", "2i", 0.1427, 0.3486, 0.2781], ["H", "2i", 0.1987, 0.4463, 0.6094], ["H", "2i", 0.2568, 0.2188, 0.8035], ["H", "2i", 0.2568, 0.7018, 0.7687], ["H", "2i", 0.2984, 0.3516, 0.4918], ["H", "2i", 0.3107, 0.1321, 0.3925], ["H", "2i", 0.3281, 1.0027, 0.6556], ["H", "2i", 0.3658, 0.8025, 0.9359], ["H", "2i", 0.3812, 0.4421, 0.7332]], "relaxed_in": "r²SCAN+rVV10", "starting_structure": "a measured one from the Crystallography Open Database"}, "ground_state": {"method": "r²SCAN+rVV10", "program": "our DFT code", "energy_above_hull_meV_per_atom": 188, "magnetic_order": "none"}, "notes_on_the_results": {"notes": ["What a shell has below the lowest energy that is counted, as in the 2s bands of N, O and F, is left out, so its count can be short. That limit may run through a band here, so the marks and centres of C 2p and H 1s may depend on it.", "The remaining notes are on the crystal's structure and ground state.", "In our tests on crystals of molecules, so narrow a gap in r²SCAN+rVV10 was typically 25 to 40% narrower than HSE06's."]}, "run_times": {"this_property": ["Our DFT code, r²SCAN+rVV10 single point with density of states (61 atoms, 36 k-points, 392-point k-mesh for the density of states): 2.3 min on 16 vCPUs (AMD EPYC)."]}}